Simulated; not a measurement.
{"formula": "Hf5ZnIn3", "space_group": "P6_3/mcm", "property": "electric field gradients and quadrupole couplings", "method": {"name": "r²SCAN", "program": "dft", "known_error": "These runs use the DFT code's usual PAW data, as the ground state did."}, "notes": ["The gradients are for atoms at rest. Vzz is the tensor's principal value of largest size. A coupling is the size of eQVzz/h, for the isotope's tabulated quadrupole moment Q (Stone, IAEA, INDC(NDS)-0833, 2021). A site's number counts its element's sites in the structure's order.", "Spin–orbit coupling is left out, which can move the gradients at and beside Hf and In. In our tests it moved some heavy elements' by next to nothing, and Bi's in Bi₂Se₃ by over half."], "caution": "Some of these results are doubtful; see the notes after them.", "values": {"sites": {"Hf1": {"Vzz_1e21_V_per_m2": -4.12, "asymmetry": 0.0, "isotope": "177Hf", "quadrupole_coupling_size_MHz": 336, "highest_NQR_line_MHz": 71.9}, "Hf2": {"Vzz_1e21_V_per_m2": -6.85, "asymmetry": 0.26, "isotope": "177Hf", "quadrupole_coupling_size_MHz": 558, "highest_NQR_line_MHz": 119}, "Zn": {"Vzz_1e21_V_per_m2": -0.53, "asymmetry": 0.0, "isotope": "67Zn", "quadrupole_coupling_size_MHz": 1.57, "highest_NQR_line_MHz": 0.472}, "In": {"Vzz_1e21_V_per_m2": -7.16, "asymmetry": 0.86, "Vzz_axis": "at right angles to c", "isotope": "115In", "quadrupole_coupling_size_MHz": 134, "highest_NQR_line_MHz": 20.9}}}, "structure": {"cell": {"a": 8.59, "c": 5.876}, "sites": [["Hf", "4d", "1/3", "2/3", 0], ["Hf", "6g", 0.2693, 0, 0.25], ["Zn", "2b", 0, 0, 0], ["In", "6g", 0.6173, 0, 0.25]], "relaxed_in": "r²SCAN", "starting_structure": "a guess, made by putting other elements into another crystal's structure, and relaxing or resizing it with learned potentials"}, "ground_state": {"method": "r²SCAN", "program": "dft", "energy_above_hull_meV_per_atom": 4, "magnetic_order": "antiferromagnetic"}, "notes_on_the_results": {"notes": ["By Löwdin's projections in the DFT code, In's p orbital along the axis of Vzz holds 0.94 electrons, and the two across it 0.87 each on average. These counts move charge from anions to cations, so they compare only between sites with like neighbours, and to about 0.03 electron. In our tests an imbalance of under 0.2 electron followed the gradient poorly.", "At Hf1, Hf2 and Zn, a coarser mesh of k-points may change the gradient by up to a quarter, or by 0.04 × 10²¹ V/m² where it is small.", "The gradients are those of the magnetic state, whose order, uneven filling of the orbitals or slight distortion can give a site a gradient or an asymmetry that the structure's symmetry forbids. Where it makes a site's atoms differ, the largest is given. Vzz runs from −7.16 to −6.70 at In and from −6.85 to −6.44 at Hf2. An NQR line leaves out the hyperfine field of that order, which would split it.", "Where the asymmetry is near 1, Vzz's sign and axis say little.", "The remaining notes are on the crystal's structure and ground state.", "Only some starts reach its moments, and DFT often gives such a metal moments that the real one lacks, so this one's may not be real."]}, "run_times": {"this_property": ["r²SCAN single point with electric field gradients (36 atoms, 180 k-points, spin-polarised): 10 min on 16 vCPUs (Intel Xeon).", "r²SCAN single point with electric field gradients on a coarser k-mesh as a check (36 atoms, 100 k-points, spin-polarised): 5.7 min on 16 vCPUs (Intel Xeon).", "r²SCAN single point, 2 runs (36 atoms, 180 k-points, spin-polarised): 8.9 to 11 min each on 16 vCPUs (Intel Xeon).", "Together these used 9.5 vCPU-hours."]}}